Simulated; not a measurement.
{"film": "amorphous In–Zn oxide (In:Zn = 5:1)", "defect": "a proton", "series": "Protons in whole cells of amorphous In–Ga–Zn oxides, from film to film", "method": "Plane-wave PAW DFT in our DFT code, at the one k-point (¼, ¼, ¼) and at the film's own fixed lattice. r²SCAN found the structures, with the middle of a smooth cutoff at 330 eV in the searches and then at 540 eV. HSE06, DD-PBE0 and HISS are single points at those structures, at 510 eV. DD-PBE0 has 1/ε∞ = 0.244 of exact exchange, by the film's calculated ε∞, and HISS is a double range-separated hybrid. An even number of electrons was relaxed without spin, and then tested for a lower magnetic state in r²SCAN, but not in the hybrids. \"HSE06, relaxed\" has each structure converged again in HSE06. The search alone was at the k-point (½, ½, ½). A site is named by the metals about its O in the perfect film. The proton was relaxed from three starts on every O, and from more on the lower ones, with no anneal of the film. The hydride was relaxed in holes throughout the cell, and again about the lowest. A minimum or a hop wasn't kept if its atoms that move over 0.5 Å are 20 or more, and form a chain across the cell, and so join their own images. A glass can relax for good when it's disturbed. So at low or limiting minima the defect was undone and the film relaxed, and any gain of over 0.05 eV was added back there, and at each minimum that is nearer to that film than to the first. That test can miss a gain, so a low site may still owe some of its depth to one. It can also find a gain that a form hadn't taken, which puts that form too high. At −1, H was also searched throughout the cell as a hydroxyl beside two electrons that metals trap, mostly by drawing two metals together as the O between them made way. That search was at (¼, ¼, ¼), and passed over any form whose undoing left the glass itself lower. Each such form has its own correction for images. It had no hops, so how fast it arises is unknown. The table's energies are r²SCAN single points at 540 eV on the search's structures. An O's lowest minimum may also be one that the search for hops came upon, and the low sites were searched hardest. The cell's lowest were relaxed again at 540 eV. A linear fit of ours, of the hybrids' energies to interatomic distances, then picked any further minima of charge +1 that a hybrid might put under the lowest, and up to three of those were converged too. One was passed over if it lay in another relaxed film, or if its own or a neighbour's undoing showed a gain in r²SCAN, or by that fit one of over half its depth in a hybrid. No value is the fit's. A formation energy has the Fermi level at the same method's conduction edge, with the atoms at rest, counts O from ½O₂ and H from ½H₂, and has Kumagai and Oba's correction for a charge's images, as the mean over the cell's converged structures at that charge. The level is the Fermi level at which the lowest forms that were found at the two charges tie, wherever they lie in the cell. It's counted from that edge, so one in the gap is negative. Lengths, charges and harmonic wavenumbers are r²SCAN's. In, Ga and Zn count as bonded to O within 2.65, 2.35 and 2.5 Å, and to H within 2.45, 2.2 and 2.25. A bond to O is broken or made if it passes that by 0.15 Å on both sides.", "film's_making": "The film is modelled by 7 cubic, periodic and stoichiometric cells of 174 atoms, with no surface and no hydrogen of their own. A learned potential cooled each from a melt, at 30 K/ps from 1,900 to 700 K, at no pressure. Most compositions were cooled more slowly, but those like this one then tend to crystallise. 1 more of this film's cells was dropped for beginning to crystallise. r²SCAN relaxed the cells to zero pressure, though a cube keeps a shear stress of about 1 GPa, and aged them: it put a vacancy (neutral, and +2) or a proton at each O, or a hydride beside each metal atom, relaxed, undid that and relaxed again, and kept any form that was over 0.04 eV lower with no O–O or metal–metal bond. A wider search can still find lower ones. A sputtered or ALD film isn't made so, and its structure may differ.", "known_errors": "In six cells of different compositions, r²SCAN's search for the proton went on with more starts at every O and about 70% more hops, which lowered the lowest site in one, by 0.06 eV. An anneal by a learned potential, of 32 ps at up to 900 K, then led to a deeper site in two, by 0.12 and 0.18 eV (9 and 15% of the long-range barrier), or in all six, by up to 0.5, if changes that span the cell count. None of those cells was of lowered density. Some of a site's depth in a hybrid may be a gain of the film's that r²SCAN lacks. The remaining tests were of defects at single sites in such films. Forms in five compositions were relaxed again in cells eight times as large, in r²SCAN at the lower cutoff and with no new search. Some bare vacancies then gave their electrons to the band, and fell by 0.4 to 1.5 eV (30% of r²SCAN's gap or more), so the small cell can hold forms that a film wouldn't. They were all three neutral ones whose filled level lay within 0.3 eV of the conduction edge, three of 13 from there to 0.7, and seven of nine at +1 within 0.6, but none of 13 deeper forms. With electrons kept at the defect, 39 levels moved by 0.05 eV (root mean square; 4% of that gap), and 81 formation energies by 0.06, but 20 others, in which more than five atoms move over 0.5 Å, by 0.18 (15%). At the same structures, 16 r²SCAN levels differed in VASP by 0.04 eV, and 40 formation energies by 0.07 (root mean squares; 3 and 5% of the gap). From each method's conduction edge, 29 levels lay on average 0.57 eV higher in r²SCAN than in the RPA with G₀W₀'s edge, and 0.40 higher in HSE06 (19 and 14% of G₀W₀'s gap). DD-PBE0's and HISS's differed from the RPA's by 2 and 5% of it (root mean squares), though their gaps are 17% wider. Those tests were made before the hydroxyl was searched at −1. With about twice the starts its energy stayed within 0.05 eV at 17 of 24 sites, fell at six, by up to 0.3 eV (about 25% of r²SCAN's gap), and rose at one, by 0.4. A site then also starts from the whole cell's other minima, which lowered about one in eight, by a median of 0.3 eV and up to 1.2. Others may be missed by as much. In cells eight times as large, 20 forms with two electrons trapped beside one H were relaxed again too. Five of the nine whose filled level lay over r²SCAN's conduction edge or within 0.3 eV of it gave them to the band, but none of 11 deeper ones. With their electrons kept, their levels moved by 0.05 eV (root mean square; 3% of r²SCAN's gap). With the hydroxyl, 13 r²SCAN levels differed in VASP by 0.02 eV (2% of the gap), and 11 lay on average 0.57 eV over the RPA's, HSE06's 0.36 over, DD-PBE0's 0.04 under and HISS's 0.06 over (19, 12, 1 and 2% of G₀W₀'s gap). The correction for images puts its whole charge at the H, which by a model of two point charges lowers its level by about 0.02 eV.", "lab_check": "We found no measured thermodynamic level or formation energy of this defect in an amorphous film, so those and their trends with composition are unchecked. r²SCAN and HSE06 make H a shallow donor in crystalline ZnO, In₂O₃ and β-Ga₂O₃, as H or muonium is observed to be, while DD-PBE0 and HISS put its (+1/−1) level 0.3 eV under β-Ga₂O₃'s conduction edge. In dense amorphous InGaZnO₄ each method makes the lowest H⁺ stabler than the lowest H⁻ up to the conduction edge, in all eight cells, and in HSE06 no neutral atom was stable at any of 58 sites, as measured carriers and muons imply. A hydroxyl beside two trapped electrons, which was searched after that check, is stabler than the cell's lowest H⁺ at the edge in one of them in DD-PBE0 and HISS, and in none in r²SCAN or HSE06. With no bar set, H⁻'s filled level there (at the 50 or so sites where it stood out from the valence band) was on average 27% shallower in HSE06 than a measured state that grows with H but may be OH's, and 3 to 6% deeper in HISS and DD-PBE0. Five of hydrogen's harmonic wavenumbers in crystalline ZnO and In₂O₃ were 5.3% from measured ones in r²SCAN (root mean square, with the stretches' anharmonicity taken out), which just misses our bar of 5%. HSE06's gap of amorphous InGaZnO₄ is 21% under measured ones, and DD-PBE0's and HISS's are 8 to 9% over.", "cell": {"name": "cell 5", "atoms": "In60 Zn12 O102", "side_Å": 13.24, "film's_density_g/cm³": 6.63, "defects_per_cm³": "4e+20"}, "table_in_r²SCAN": {"columns": "the O and its metals; and at its lowest minimum, H's distances to that O and to the next in Å, the furthest move of an atom of the film in Å, and the energy. Energies are in eV, over the table's lowest.", "rows": ["72 In3 0.995 1.62 0.8 0.95", "73 In4 0.995 1.77 0.6 0.48", "74 In4 0.978 2.14 0.4 1.43", "75 In2Zn2 0.974 2.36 0.8 1.29", "76 In2Zn 0.969 2.11 1.7 0.40", "77 In4 0.977 2.17 0.8 0.92", "78 In4 0.973 2.25 0.5 1.12", "79 In3 0.970 2.29 0.4 1.29", "80 In2Zn2 0.968 2.06 0.2 0.59", "81 In2Zn2 1.016 1.55 0.3 1.45", "82 In4 0.980 1.96 0.5 0.91", "83 In3Zn 0.972 2.11 0.7 0.99", "84 In3 1.027 1.54 1.2 0.39", "86 In4 1.010 1.66 0.6 1.25", "87 In4 1.010 1.59 0.5 0.71", "88 In3Zn 0.974 2.41 0.8 1.19", "89 In4 0.979 2.08 1.1 1.27", "90 In4 0.972 2.28 0.8 1.09", "91 In4 0.995 1.75 0.4 0.99", "92 In3 0.977 2.29 0.6 0.73", "93 In3Zn 0.983 1.91 0.7 0.57", "94 In4 0.971 2.36 1.2 1.29", "95 In3 1.016 1.64 0.4 0.64", "96 In3 0.976 2.06 0.6 0.45", "97 In4 0.978 2.38 0.5 0.99", "98 In2Zn 0.969 2.56 0.3 0.49", "99 In4 0.974 2.08 0.4 1.50", "100 In4 1.000 1.78 0.7 0.76", "101 In3 1.007 1.62 1.0 0.55", "102 In2Zn2 0.980 1.93 0.4 1.04", "103 In3Zn 0.989 1.86 1.0 0.55", "104 In3 1.001 1.76 0.3 1.15", "106 In4 0.994 1.70 0.8 0.70", "107 In3Zn 0.996 1.77 0.5 1.23", "108 In4 1.020 1.58 1.0 0.85", "109 In3Zn 1.026 1.59 0.7 0.88", "110 In3 0.970 2.42 0.3 0.81", "111 In2Zn 1.033 1.57 0.4 0.26", "112 In4 1.020 1.55 0.7 1.14", "113 In3Zn 0.970 2.02 1.3 0.30", "114 In3Zn 0.998 1.71 1.0 1.16", "115 In2Zn 0.986 1.91 0.4 0.30", "116 In3Zn 1.006 1.71 0.5 0.87", "117 In3Zn 1.023 1.66 0.6 1.39", "118 In3Zn 0.982 1.82 0.5 1.01", "119 In3 1.011 1.57 0.3 0.46", "120 In4 0.982 2.07 0.7 0.37", "121 In2Zn2 0.979 1.94 0.5 0.68", "122 In3Zn 0.982 2.13 0.7 1.69", "123 In3 0.983 1.95 0.3 0.42", "124 In4 0.979 1.94 1.0 0.43", "125 In4 0.980 2.25 0.8 1.35", "126 In3 0.968 2.54 1.0 0.99", "127 In2Zn 1.007 1.67 0.3 0.14", "128 In3Zn 0.977 1.98 1.8 0.81", "129 In4 0.977 1.90 0.4 1.08", "130 In3Zn 0.993 1.95 0.6 1.11", "131 In3Zn 1.000 1.72 1.0 0.87", "132 In3Zn 0.996 1.75 1.6 0.64", "133 In3Zn 1.004 1.60 1.1 0.48", "134 In4 1.059 1.45 0.6 0.85", "135 In3Zn 0.981 1.74 0.6 1.10", "136 In3 0.972 2.29 0.2 0.51", "137 In4 1.013 1.66 0.8 0.89", "138 In3Zn 1.010 1.69 1.1 0.63", "139 In3 1.016 1.56 1.1 0.35", "140 In4 1.004 1.67 0.4 1.12", "141 In3Zn 1.019 1.50 1.1 0.41", "142 In3Zn 0.968 2.40 1.1 0.78", "143 In2Zn2 0.999 1.73 0.5 1.00", "145 In4 0.989 1.77 0.9 1.16", "146 In3 0.968 2.38 0.3 0.71", "147 In3Zn 1.001 1.68 0.4 0.69", "148 In4 1.005 1.63 0.8 1.24", "149 In2Zn2 1.035 1.47 0.8 0.78", "150 In4 0.979 1.90 0.7 1.27", "151 In3 0.973 1.89 0.3 0.82", "152 In4 0.975 1.95 0.8 1.14", "153 In3 0.996 1.68 0.4 0.00", "154 In4 0.971 2.33 1.0 1.09", "155 In3Zn 1.005 1.63 0.9 0.81", "156 In3 1.024 1.58 0.9 0.59", "157 In4 0.977 1.93 0.4 0.79", "158 In3Zn 1.018 1.55 0.8 0.69", "159 In3 0.991 1.68 0.3 0.71", "160 In2Zn 0.970 2.33 0.2 0.50", "161 In4 0.983 2.12 0.5 1.25", "162 In4 1.022 1.55 0.6 1.32", "163 In3 0.968 2.40 0.5 0.68", "164 In3Zn 0.973 1.91 0.4 0.59", "165 In4 1.020 1.53 0.6 1.39", "166 In4 1.002 1.57 1.4 0.75", "167 In3Zn 0.966 2.25 0.9 0.85", "168 In4 0.974 2.08 0.8 0.67", "169 In2Zn3 0.969 2.20 1.6 0.46", "170 In3Zn 1.006 1.72 0.8 0.87", "172 In3Zn 1.026 1.52 0.6 0.70", "173 In4 0.995 1.70 0.6 0.81"], "mean_eV": 0.85, "standard_deviation_eV": 0.34, "mean_by_metals_eV": {"In2Zn": "0.35 at 6 sites", "In3": "0.66 at 20 sites", "In3Zn": "0.85 at 28 sites", "In2Zn2": "0.98 at 7 sites", "In4": "1.01 at 36 sites"}}, "O_on_which_no_minimum_was_kept": {"In3": 2, "In4": 2}, "cell's_gap_eV": {"r²SCAN": 0.74, "HSE06": 1.79, "DD-PBE0": 2.41, "HISS": 2.68, "HSE06, relaxed": 1.85}, "lowest_at_charge_+1": [{"site": "O 153 (In3)", "its_metals_in_the_perfect_film_(and_how_many_O_each_has)": "In at 2.16 Å (6 O), In at 2.16 Å (6 O), In at 2.18 Å (6 O)", "hydrogen_is": "a hydroxyl", "hydrogen": [{"nearest_O_Å": 0.996, "next_O_Å": 1.68, "between_those_O_Å": 2.63, "nearest_O's_metals": "In at 2.30 Å (6 O), In at 2.30 Å (6 O), In at 2.33 Å (6 O)", "Bader_charge_e": 0.62}], "H's_wavenumbers_cm⁻¹": [3116, 1075, 1008], "film's_change": {"furthest_move": "O by 0.42 Å"}, "atoms_within_3.5_Å_xyz": "H 0.00 0.00 0.00; O -0.13 -0.44 -0.88; O -0.37 0.86 1.39; O 2.06 -0.91 1.19; In -2.40 -0.10 -1.12; In 1.12 -2.40 -0.69; In 0.52 0.89 -2.64; In -1.04 2.60 0.50; In 1.38 0.45 2.61; In -1.81 -0.30 2.41; O 2.49 0.83 -1.87; O 0.05 2.78 -1.75; O -2.46 2.03 -0.93; In 3.37 0.06 -0.16; O -0.23 -3.32 0.61; O -3.32 0.13 0.86", "formation_energy_eV": {"r²SCAN": -1.77, "HSE06": -1.66, "DD-PBE0": -1.38, "HISS": -1.34, "HSE06, relaxed": -1.6}}, {"site": "O 127 (In2Zn)", "its_metals_in_the_perfect_film_(and_how_many_O_each_has)": "Zn at 1.89 Å (4 O), In at 2.06 Å (6 O), In at 2.12 Å (6 O)", "hydrogen_is": "a hydroxyl", "hydrogen": [{"nearest_O_Å": 1.007, "next_O_Å": 1.67, "between_those_O_Å": 2.66, "nearest_O's_metals": "Zn at 2.00 Å (4 O), In at 2.20 Å (6 O), In at 2.30 Å (6 O)", "Bader_charge_e": 0.62}], "H's_wavenumbers_cm⁻¹": [2912, 1153, 1027], "film's_change": {"furthest_move": "O by 0.34 Å"}, "atoms_within_3.5_Å_xyz": "H 0.00 0.00 0.00; O 0.40 0.82 -0.43; O -0.71 -1.47 0.36; Zn -0.76 0.79 -2.06; In 2.65 0.50 -0.11; In 0.20 2.67 0.75; In 0.41 -1.66 2.20; O 2.02 -0.37 1.94; Zn -0.91 -2.44 -1.29; O -0.37 -1.01 -2.79; O 2.62 -1.44 -0.87; In -2.63 -1.24 1.17; O -0.09 1.88 2.66; O -1.43 -0.80 2.94; O -1.81 2.95 -0.04; O 2.39 2.26 1.11", "formation_energy_eV": {"r²SCAN": -1.63, "HSE06": -1.53, "DD-PBE0": -1.25, "HISS": -1.19, "HSE06, relaxed": -1.47}}], "lowest_H⁻_at_charge_−1,_from_169_starts": [{"hydrogen_is": "H on metal", "hydrogen": [{"nearest_O_Å": 2.692, "its_metals": "In at 1.87 Å (4 O), In at 2.00 Å (5 O)", "Bader_charge_e": -0.45}], "H's_wavenumbers_cm⁻¹": [1360, 1056, 604], "film's_change": {"furthest_move": "O by 1.06 Å", "move_over_0.5_Å": "2 O", "bonds_broken": "1 In–O and 1 Zn–O", "bonds_made": "1 Zn–O"}, "atoms_within_3.5_Å_xyz": "H 0.00 0.00 0.00; In 1.01 -1.26 -0.95; In -0.76 -1.05 1.52; Zn 1.93 0.79 1.67; O 2.65 -0.43 0.23; O 0.08 -2.68 0.41; O -1.19 0.84 2.33; O -2.62 -0.89 0.38; O 1.63 1.66 -1.80; O 0.66 -0.70 -2.91; O 1.20 2.67 1.18; O 1.09 -0.63 2.92; In -3.04 1.01 -0.26; O -1.94 2.64 -0.05; O -1.79 -2.04 -1.92; In -0.83 2.87 1.73; O -1.87 1.23 -2.63", "formation_energy_eV": {"r²SCAN": 1.01, "HSE06": 0.9, "DD-PBE0": 0.61, "HISS": 0.47, "HSE06, relaxed": 0.86}}, {"hydrogen_is": "H on metal", "hydrogen": [{"nearest_O_Å": 2.472, "its_metals": "In at 1.81 Å (4 O), In at 2.12 Å (5 O)", "Bader_charge_e": -0.43}], "H's_wavenumbers_cm⁻¹": [1553, 872, 617], "film's_change": {"furthest_move": "In by 0.41 Å", "bonds_broken": "1 In–O", "bonds_made": "1 Zn–O"}, "atoms_within_3.5_Å_xyz": "H 0.00 0.00 0.00; In 1.08 -1.19 -0.83; In -0.53 -1.06 1.75; O -0.23 1.01 2.25; O -2.40 -0.46 1.00; O 0.15 -2.67 0.50; O 2.69 -0.35 0.39; Zn 1.86 0.90 1.81; O 1.74 1.72 -1.67; O 0.76 -0.63 -2.82; In -2.86 1.02 -0.29; O -1.88 -1.89 -1.70; O -1.85 2.69 0.07; O -1.77 1.28 -2.51; O 1.27 -0.82 3.10; Zn -0.14 2.36 -2.54", "formation_energy_eV": {"r²SCAN": 1.13, "HSE06": 1.0, "DD-PBE0": 0.71, "HISS": 0.58, "HSE06, relaxed": 0.97}}], "level_(+1/−1)_with_H⁻_alone_at_−1,_from_the_conduction_edge_eV": {"r²SCAN": 1.39, "HSE06": 1.28, "DD-PBE0": 1.0, "HISS": 0.91, "HSE06, relaxed": 1.23}, "methods_agree_on_its_sign": true, "lowest_hydroxyls_beside_two_trapped_electrons_at_charge_−1,_from_391_starts": [{"hydrogen_is": "a hydroxyl", "hydrogen": [{"nearest_O_Å": 0.996, "next_O_Å": 1.64, "between_those_O_Å": 2.6, "nearest_O's_metals": "In at 2.28 Å (6 O), In at 2.29 Å (6 O), In at 2.45 Å (6 O)", "Bader_charge_e": 0.61}], "trapped_electrons": {"of_the_highest_filled_level": "In with 3 O has 26% (and gains 0.79 e), In with 5 O has 7% (and gains 0.18 e)", "closest_of_those_metals": "In–In at 2.82 Å, against 3.41 in the perfect film"}, "H's_wavenumbers_cm⁻¹": [3092, 1069, 1013], "film's_change": {"furthest_move": "In by 1.29 Å", "move_over_0.5_Å": "1 In and 2 O", "bonds_broken": "3 In–O", "bonds_made": "3 In–O"}, "atoms_within_3.5_Å_xyz": "H 0.00 0.00 0.00; O -0.10 -0.44 -0.89; O -0.37 0.81 1.38; In -2.37 -0.14 -1.07; O 1.63 -1.69 1.45; In -1.02 2.55 0.55; In 1.25 -2.45 -0.54; In 0.53 0.87 -2.64; In 1.57 0.26 2.34; In -1.74 -0.30 2.48; In 2.76 1.30 0.01; O -2.42 2.00 -0.90; O 0.09 2.78 -1.76; O 2.59 0.85 -2.04; O -3.34 0.11 0.91; O -1.48 0.05 -3.15", "formation_energy_eV": {"r²SCAN": 0.09, "HSE06": -0.13, "DD-PBE0": -0.4, "HISS": -0.46, "HSE06, relaxed": -0.16}, "notes": ["Here, in r²SCAN, the highest filled level lies over the conduction edge or within 0.3 eV of it, so in a larger cell the band may take its electrons.", "The film doesn't go back once this form is undone, but in r²SCAN stays 0.14 eV over where it began, which could hide a gain of its own."]}, {"hydrogen_is": "a hydroxyl", "hydrogen": [{"nearest_O_Å": 0.972, "next_O_Å": 2.24, "between_those_O_Å": 3.11, "nearest_O's_metals": "In at 2.15 Å (5 O), In at 2.20 Å (5 O), In at 2.62 Å (4 O)", "Bader_charge_e": 0.58}], "trapped_electrons": {"of_the_highest_filled_level": "In with 4 O has 16% (and gains 0.50 e), In with 4 O has 16% (and gains 0.54 e)", "closest_of_those_metals": "In–In at 2.88 Å, against 3.56 in the perfect film"}, "H's_wavenumbers_cm⁻¹": [3630, 834, 710], "film's_change": {"furthest_move": "O by 2.36 Å", "move_over_0.5_Å": "3 O and 1 In", "bonds_broken": "3 In–O and 1 Zn–O", "bonds_made": "1 In–O and 1 Zn–O"}, "atoms_within_3.5_Å_xyz": "H 0.00 0.00 0.00; O -0.39 -0.89 -0.04; O 1.08 1.57 1.17; O 1.69 0.71 -1.67; O -2.10 1.54 0.15; In 1.08 -2.24 -0.83; Zn 1.98 -0.11 1.83; In -0.55 -1.98 1.86; In -0.87 1.91 1.84; O -1.19 -0.12 2.56; In -2.94 -0.31 0.13; O 2.63 -1.36 0.38; Zn -0.24 1.44 -2.62; In 1.58 2.56 -0.66; O -1.79 0.34 -2.63; O 0.71 -1.66 -2.78; O -0.25 3.06 -1.63", "formation_energy_eV": {"r²SCAN": 0.43, "HSE06": 0.31, "DD-PBE0": 0.03, "HISS": 0.08, "HSE06, relaxed": 0.27}, "notes": ["Here, in r²SCAN, the highest filled level lies over the conduction edge or within 0.3 eV of it, so in a larger cell the band may take its electrons.", "The film doesn't go back once this form is undone, but in r²SCAN stays 0.37 eV over where it began, which could hide a gain of its own."]}], "that_level_with_the_lower_of_H⁻_and_a_hydroxyl_beside_two_trapped_electrons_eV": {"r²SCAN": 0.93, "HSE06": 0.77, "DD-PBE0": 0.49, "HISS": 0.44, "HSE06, relaxed": 0.72}, "methods_agree_on_that_one's_sign": true, "note_on_it": "In r²SCAN it rests on a shallow trap, whose electrons the band may take in a larger cell.", "notes": ["The defect was undone at 60 minima of charge +1, and gains of up to 0.28 eV were added back at 11 of all 317."], "run_times": ["rough r²SCAN relaxations of a search, in our DFT code, 183 runs (174 to 175 atoms): 152 to 3,922 s each on 4 vCPUs (AMD EPYC, Intel Xeon).", "r²SCAN single points at the search's sites, with the search for lower states, in our DFT code, 5 runs (175 atoms): 12 to 83 s each on one H200.", "r²SCAN single points at the search's sites, with the search for lower states, in our DFT code (175 atoms): 11 s on one H100.", "r²SCAN relaxation and single point, in our DFT code, 6 runs (175 atoms): 12 to 19 s each on one H200.", "single points in HSE06, DD-PBE0, HISS, with the search for lower states, in our DFT code, 18 runs (174 to 175 atoms): 37 to 54 s each on one H200.", "HSE06 relaxation and single point, in our DFT code, 7 runs (174 to 175 atoms): 20 to 23 s each on one H200.", "r²SCAN relaxation and single point, in our DFT code, 5 runs (174 to 175 atoms): 231 to 736 s each on 8 vCPUs (AMD EPYC, Intel Xeon).", "rough r²SCAN relaxations of a search, in our DFT code (174 atoms): 108 s on 8 vCPUs (AMD EPYC).", "single points in r²SCAN, HSE06, DD-PBE0, HISS, with the search for lower states, in our DFT code (174 atoms): 153 s on one H200.", "single points in HSE06, with the search for lower states, in our DFT code (174 atoms): 43 s on one H200.", "the whole cell's rough r²SCAN force constants, by finite differences, in our DFT code, 15 runs (175 atoms): 131 to 161 s each on one H200.", "r²SCAN saddle search and single point, in our DFT code, 11 runs (175 atoms): 13 to 22 s each on one H200.", "HSE06 saddle search and single point, in our DFT code, 10 runs (175 atoms): 29 to 58 s each on one H200.", "the molecule H₂ in each method, in our DFT code (2 atoms): 63 s on one H200.", "r²SCAN saddle search and single point, in our DFT code, 4 runs (175 atoms): 380 to 584 s each on 8 vCPUs (AMD EPYC, Intel Xeon).", "single points in HSE06, DD-PBE0, HISS, with the search for lower states, in our DFT code, 5 runs (175 atoms): 39 to 50 s each on one H100.", "HSE06 saddle search and single point, in our DFT code, 4 runs (175 atoms): 37 to 45 s each on one H100.", "the whole cell's rough r²SCAN force constants, by finite differences, in our DFT code, 4 runs (175 atoms): 150 to 206 s each on one H100.", "r²SCAN force constants by finite differences, in our DFT code, 6 runs (175 atoms): 10 to 17 s each on one H200.", "single points in HSE06, DD-PBE0, HISS, with the search for lower states, in our DFT code (175 atoms): 3,102 s on 16 vCPUs (Intel Xeon).", "HSE06 relaxation and single point, in our DFT code (175 atoms): 1,481 s on 16 vCPUs (Intel Xeon).", "r²SCAN force constants by finite differences, in our DFT code, 2 runs (175 atoms): 577 to 1,306 s each on 8 vCPUs (Intel Xeon).", "HSE06 relaxation and single point, in our DFT code (175 atoms): 29 s on one H100."]}